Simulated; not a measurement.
{"formula": "Nb3Ir2Se10", "space_group": "P-1", "property": "electric field gradients and quadrupole couplings", "method": {"name": "r²SCAN+rVV10", "program": "dft", "known_error": "These runs use's own PAW data, which differ from the ground state's."}, "notes": ["The gradients are for atoms at rest. Vzz is the tensor's principal value of largest size. A coupling is the size of eQVzz/h, for the isotope's tabulated quadrupole moment Q (Stone, IAEA, INDC(NDS)-0833, 2021). A site's number counts its element's sites in the structure's order.", "Spin–orbit coupling is left out, which can move the gradients at and beside Ir. In our tests it moved some heavy elements' by next to nothing, and Bi's in Bi₂Se₃ by over half."], "structure": {"cell": {"a": 5.857, "b": 7.239, "c": 8.834, "alpha": 109.62, "beta": 109.1, "gamma": 89.69}, "sites": [["Ir", "2i", 0.3712, 0.7943, 0.7918], ["Nb", "1a", 0, 0, 0], ["Nb", "2i", 0.1554, 0.3658, 0.3574], ["Se", "2i", 0.018, 0.9747, 0.6984], ["Se", "2i", 0.1956, 0.4425, 0.6932], ["Se", "2i", 0.229, 0.3518, 0.0897], ["Se", "2i", 0.4038, 0.8616, 0.0992], ["Se", "2i", 0.4092, 0.7317, 0.5036]], "relaxed_in": "r²SCAN+rVV10", "starting_structure": "a calculated one from the Materials Project"}, "values": {"sites": {"Ir": {"Vzz_1e21_V_per_m2": 15.9, "asymmetry": 0.4, "Vzz_axis": "at 30° to its shortest bond (to Se)", "isotope": "191Ir", "quadrupole_coupling_size_MHz": 313, "highest_NQR_line_MHz": 161}, "Nb1": {"Vzz_1e21_V_per_m2": 6.67, "asymmetry": 0.76, "isotope": "93Nb", "quadrupole_coupling_size_MHz": 51.6, "highest_NQR_line_MHz": 8.18}, "Nb2": {"Vzz_1e21_V_per_m2": -7.58, "asymmetry": 0.78, "isotope": "93Nb", "quadrupole_coupling_size_MHz": 58.7, "highest_NQR_line_MHz": 9.29}, "Se1": {"Vzz_1e21_V_per_m2": 26.1, "asymmetry": 0.58}, "Se2": {"Vzz_1e21_V_per_m2": 19.9, "asymmetry": 0.57}, "Se3": {"Vzz_1e21_V_per_m2": 23.8, "asymmetry": 0.43}, "Se4": {"Vzz_1e21_V_per_m2": -25.7, "asymmetry": 0.3}, "Se5": {"Vzz_1e21_V_per_m2": 23.2, "asymmetry": 0.28}}}, "ground_state": {"method": "r²SCAN+rVV10", "program": "dft", "energy_above_hull_meV_per_atom": 102, "magnetic_order": "none"}, "notes_on_the_results": {"notes": ["By Löwdin's projections in the DFT code, Ir's d orbitals hold 7.86 electrons, and dxy + dx²−y² − (dxz + dyz)/2 − dz² is +0.05, with z along the axis of Vzz. These counts move charge from anions to cations, so they compare only between sites with like neighbours, and to about 0.03 electron. A positive imbalance makes Vzz more positive, but uneven p orbitals, which aren't counted, often outweigh it.", "The gradient at Ir is less sure than the known error says.", "At Nb1, Nb2, Se1, Se2, Se3, Se4 and Se5, a coarser mesh of k-points may change the gradient by up to a quarter, or by 0.04 × 10²¹ V/m² where it is small."]}, "run_times": {"this_property": ["r²SCAN+rVV10 single point with electric field gradients (15 atoms, 630 k-points): 2.0 min on 16 vCPUs (Intel Xeon).", "r²SCAN+rVV10 single point with electric field gradients on a coarser k-mesh as a check (15 atoms, 330 k-points): 2.0 min on 16 vCPUs (Intel Xeon).", "r²SCAN+rVV10 single point (15 atoms, 330 k-points): 1.7 min on 16 vCPUs (Intel Xeon).", "Together these used 91 vCPU-minutes."]}}